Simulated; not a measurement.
{"series": "Mean threshold displacement energies of B", "what_changes": "the crystal", "about": "These values are gathered from the members' own records, and the series may have further members that aren't given here. A pair of members is compared in the methods that have both. The methods disagree on it if two put it in opposite orders, each by more than any stated margin, and it's otherwise too close to tell if one is within that margin. Signs are counted likewise. A percentage is null where the mean size is within the margin. Agreement between methods doesn't show that they're right.", "quantities": [{"quantity": "the mean over random directions of the threshold for any lasting damage, in eV", "methods_and_checks": [{"for": ["B, bonded to 3 N, in BN (hexagonal BN structure)"], "about": "Molecular dynamics in r²SCAN, in VASP, from rest, in cells of about 140 to 200 atoms. The damage may be among any of the crystal's elements, and not only the struck one. In crystals of this sort these thresholds haven't been checked against measurements. In oxides, the same method's least thresholds for O came out 60% and 72% under two measured ones."}, {"for": ["B, bonded to 4 N, in BN (zinc blende structure)"], "about": "Molecular dynamics in r²SCAN, in VASP, from rest, in cells of about 140 to 200 atoms. The damage may be among any of the crystal's elements, and not only the struck one. In tetrahedral semiconductors this method passed its check against measurements. It sets r²SCAN's least threshold for a vacancy and an interstitial, over 10 to 16 directions, against one study's least threshold for each atom, as measured by irradiation with electrons: Si in Si, 10.4 against 12.9 eV (−19%, Loferski and Rappaport, Phys. Rev. 111, 432 (1958)); Ge in Ge, 9.52 against 14.5 eV (−34%, Loferski and Rappaport, Phys. Rev. 111, 432 (1958)); C in diamond, 31.1 against 35 eV (−11%, Phys. Rev. B 14, 3690 (1976)); C in SiC (3C), 18 against 21 eV (−14%, Limoge, C. R. Physique 9, 370 (2008)); As in GaAs, 10.4 against 10 eV (+4%, Barry et al., IEEE Trans. Nucl. Sci. 37, 1726 (1990)); P in InP, 10.4 against 8 eV (+30%, Massarani and Bourgoin, Phys. Rev. B 34, 2470 (1986)); Ga in GaN, 23.7 against 19 eV (+25%, IEEE Trans. Nucl. Sci. (2002)). The median error is 19%, against a pass mark of 25%. Of the 13 pairs whose measured values differ by a factor of 1.5 or more, 11 are in the right order, against a mark of 80%, and the error in their log ratios is 32% of those ratios' size, against a mark of 50%. Our rule for an empty site was changed after InP's first results had been seen. That is 7 of the 14 atoms that were planned, and the rest were left out for their cost and their little use in chips. Indium in InP wasn't among them, as its two measurements disagree (3 to 4 eV, and 6.7), but our 10.4 eV is at least 55% over both, and with 6.7 the pairs' order would just miss its mark. Our damage may be among any element and has to last only a picosecond or less, whereas a measurement is put down to one element, and sees only defects that last far longer."}], "members": [{"member": "B, bonded to 3 N, in BN (hexagonal BN structure)", "note": "It's the mean of only 6 directions, with a standard error of 15%. In 1 of its 6 directions, the kick empties a site of another element, and none of B.", "r²SCAN": 38.6}, {"member": "B, bonded to 4 N, in BN (zinc blende structure)", "note": "It's the mean of only 6 directions, with a standard error of 19%. In 3 of its 6 directions, the kick empties a site of another element, and none of B.", "r²SCAN": 76.6}]}, {"quantity": "the mean over random directions of the threshold for a vacancy and an interstitial, in eV", "methods_and_checks": [{"for": ["B, bonded to 3 N, in BN (hexagonal BN structure)"], "about": "Molecular dynamics in r²SCAN, in VASP, from rest, in cells of about 140 to 200 atoms. The damage may be among any of the crystal's elements, and not only the struck one. In crystals of this sort these thresholds haven't been checked against measurements. In oxides, the same method's least thresholds for O came out 60% and 72% under two measured ones."}, {"for": ["B, bonded to 4 N, in BN (zinc blende structure)"], "about": "Molecular dynamics in r²SCAN, in VASP, from rest, in cells of about 140 to 200 atoms. The damage may be among any of the crystal's elements, and not only the struck one. In tetrahedral semiconductors this method passed its check against measurements. It sets r²SCAN's least threshold for a vacancy and an interstitial, over 10 to 16 directions, against one study's least threshold for each atom, as measured by irradiation with electrons: Si in Si, 10.4 against 12.9 eV (−19%, Loferski and Rappaport, Phys. Rev. 111, 432 (1958)); Ge in Ge, 9.52 against 14.5 eV (−34%, Loferski and Rappaport, Phys. Rev. 111, 432 (1958)); C in diamond, 31.1 against 35 eV (−11%, Phys. Rev. B 14, 3690 (1976)); C in SiC (3C), 18 against 21 eV (−14%, Limoge, C. R. Physique 9, 370 (2008)); As in GaAs, 10.4 against 10 eV (+4%, Barry et al., IEEE Trans. Nucl. Sci. 37, 1726 (1990)); P in InP, 10.4 against 8 eV (+30%, Massarani and Bourgoin, Phys. Rev. B 34, 2470 (1986)); Ga in GaN, 23.7 against 19 eV (+25%, IEEE Trans. Nucl. Sci. (2002)). The median error is 19%, against a pass mark of 25%. Of the 13 pairs whose measured values differ by a factor of 1.5 or more, 11 are in the right order, against a mark of 80%, and the error in their log ratios is 32% of those ratios' size, against a mark of 50%. Our rule for an empty site was changed after InP's first results had been seen. That is 7 of the 14 atoms that were planned, and the rest were left out for their cost and their little use in chips. Indium in InP wasn't among them, as its two measurements disagree (3 to 4 eV, and 6.7), but our 10.4 eV is at least 55% over both, and with 6.7 the pairs' order would just miss its mark. Our damage may be among any element and has to last only a picosecond or less, whereas a measurement is put down to one element, and sees only defects that last far longer."}], "members": [{"member": "B, bonded to 3 N, in BN (hexagonal BN structure)", "note": "It's the mean of only 6 directions, with a standard error of 15%. In 1 of its 6 directions, the kick empties a site of another element, and none of B.", "r²SCAN": 38.6}, {"member": "B, bonded to 4 N, in BN (zinc blende structure)", "note": "It's the mean of only 6 directions, with a standard error of 19%. In 3 of its 6 directions, the kick empties a site of another element, and none of B.", "r²SCAN": 76.6}]}]}